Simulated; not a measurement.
{"material": "amorphous Ge₃₀Si₃₀Se₄₀", "nominal_atomic_percent": {"Ge": 30.0, "Se": 40.0, "Si": 30.0}, "how_its_cells_were_made": "A learned potential (a NEP) cooled 6 melts of about 100 atoms (starting temperature 1200 K) at 0.7 K/ps, under 0.3 GPa, and another, PET-MAD, annealed them. VASP, in r²SCAN+rVV10 without spin, then relaxed each glass's atoms and volume at 0 K. The melts were cooled under a load, which was chosen to bring six trial glasses near their measured densities. So fast a quench leaves more disorder than a real glass has, and the composition may really crystallise or unmix.", "cell": "Number 3 of 6. One cell's values scatter about the glass's.", "atoms_in_the_cell": {"Ge": 30, "Se": 40, "Si": 30}, "structure": {"method": "A learned potential's quench, last relaxed in r²SCAN+rVV10 by our DFT code.", "cubic_cell_side_angstrom": 13.747, "positions_angstrom": {"Ge": [[4.11, 1.16, 12.35], [4.61, 6.56, 3.99], [1.83, 1.41, 4.06], [5.39, 1.03, 2.63], [12.84, 8.52, 5.41], [4.58, 7.78, 11.88], [4.37, 8.68, 5.22], [10.57, 12.82, 10.15], [2.34, 8.42, 8.75], [0.8, 2.56, 11.79], [12.37, 0.73, 9.41], [11.87, 6.32, 5.25], [6.84, 13.02, 3.62], [2.83, 6.73, 10.48], [6.84, 12.63, 11.68], [11.47, 7.99, 12.65], [5.22, 6.32, 0.04], [1.22, 7.53, 1.85], [6.47, 4.07, 0.15], [13.13, 0.73, 3.64], [13.74, 5.02, 3.96], [0.08, 8.44, 7.63], [1.81, 0.17, 6.25], [3.47, 6.41, 1.83], [7.07, 6.58, 3.44], [9.38, 13.27, 1.02], [0.78, 9.02, 3.74], [1.9, 11.47, 6.29], [0.72, 2.4, 0.58], [3.69, 4.42, 9.54]], "Se": [[10.38, 11.24, 0.2], [6.41, 9.72, 4.65], [10.2, 0.38, 4.77], [1.59, 3.9, 8.27], [11.01, 2.11, 12.43], [7.68, 4.01, 11.78], [5.28, 10.76, 8.38], [13.06, 0.49, 6.87], [10.94, 6.06, 7.69], [8.94, 1.95, 7.76], [5.37, 2.63, 4.43], [0.95, 6.73, 11.97], [11.27, 9.08, 10.37], [12.1, 3.09, 3.96], [11.3, 5.64, 12.01], [9.76, 10.55, 4.09], [3.28, 5.19, 5.48], [1.75, 10.78, 9.71], [7.07, 5.56, 7.32], [8.03, 10.65, 11.16], [11.83, 3.02, 9.08], [2.99, 4.04, 1.86], [0.87, 9.27, 0.27], [6.71, 0.06, 9.63], [13.35, 11.06, 3.03], [10.04, 12.04, 7.78], [13.03, 6.15, 1.89], [3.28, 0.36, 8.2], [8.79, 7.89, 13.48], [8.38, 2.73, 3.34], [12.95, 0.39, 1.11], [4.55, 12.03, 11.96], [0.54, 0.37, 10.71], [3.1, 3.52, 11.87], [1.5, 12.34, 13.34], [6.61, 7.26, 10.64], [6.71, 13.16, 6.03], [9.52, 6.62, 4.58], [8.22, 8.82, 7.68], [9.93, 5.09, 1.4]], "Si": [[3.29, 11.82, 8.16], [10.91, 1.36, 0.83], [0.02, 3.83, 9.9], [4.5, 8.71, 7.63], [3.45, 11.46, 2.69], [2.67, 10.64, 0.59], [4.62, 9.99, 13.09], [6.42, 9.99, 0.86], [13.07, 5.89, 10.64], [9.16, 12.67, 3.34], [0.18, 10.77, 7.83], [8.86, 0.84, 9.81], [5.77, 1.75, 0.32], [12.25, 7.47, 9.14], [8.44, 10.16, 13.37], [10.4, 3.09, 2.36], [11.96, 10.75, 4.83], [8.88, 6.85, 6.76], [7.75, 4.62, 2.15], [6.42, 7.52, 8.4], [6.86, 7.68, 1.22], [7.64, 0.47, 13.34], [2.47, 0.6, 0.34], [8.76, 2.01, 11.87], [8.82, 0.03, 6.55], [12.2, 12.08, 6.82], [2.66, 10.17, 4.49], [5.75, 11.02, 2.88], [3.28, 3.4, 4.04], [3.19, 0.07, 2.55]]}}, "density": {"method": "The volume that VASP's r²SCAN+rVV10 gave after the learned potential's quench.", "known_error": "It was about 4% under the measured density in 32 chalcogenide glasses and films.", "g_per_cm3": 3.95}, "thermal_conductivity": {"method": "Calculated by the harmonic theory of Allen and Feldman, in r²SCAN+rVV10 without spin, by our plane-wave PAW DFT code. That relaxed the cell's atoms again at its volume, to 0.003 eV/Å, and found its force constants by perturbation theory, at 300 eV and Γ. They were interpolated to 4×4×4 wavevectors, with the long-ranged forces of the Born charges. A mode's diffusivity sums its couplings to the others by the heat flux, and we gave that sum's delta function a Gaussian's standard deviation of 0.56 meV, which is four spacings of the lower half of the modes. The modes have Bose–Einstein statistics, and the structure is frozen at every temperature. Anharmonicity, the long free paths of sound waves, any electrons' heat and a film's interfaces are left out.", "known_error": "It usually reads low, and it failed its check on changes. For about 35 chalcogenide glasses and films at room temperature, it gave a median of about 0.75 of the measured value, and 0.6 to 1.15 for eight in ten. Most bulk selenides read about 0.7, as did Ge₂Sb₂Te₅, the best-measured film, while one laboratory's films and two Te-rich glasses mostly read high. It followed the changes among bulk Ge–Ga–Se glasses, but among like tellurides it did worse than assuming none. Other temperatures are unchecked, and many such glasses soften or crystallise below 600 K.", "at_300_k_w_per_m_k": 0.22, "along_x_y_and_z_at_300_k_w_per_m_k": [0.235, 0.222, 0.202], "by_temperature_w_per_m_k": {"100 K": 0.188, "150 K": 0.205, "200 K": 0.213, "250 K": 0.217, "300 K": 0.22, "400 K": 0.222, "500 K": 0.224, "600 K": 0.224}}, "dielectric_response": {"method": "Perturbation theory in r²SCAN+rVV10 by our DFT code, on one shifted k-point, with the ions' part from the harmonic modes at Γ. One soft mode can dominate that part in a cell.", "known_error": "These weren't checked against measurements, and defect levels in a quenched cell's gap can inflate them. In 99 chalcogenide cells the electronic constant was a median 6% above that of a method in VASP, and the static one 9%. In this cell, the program warned that the k-points may be too few for this response.", "electronic_dielectric_constant": 10.1, "static_dielectric_constant": 13.4, "mean_born_charges_e": {"Ge": 0.91, "Se": -1.56, "Si": 1.18}}, "run_times": ["r²SCAN+rVV10 relaxation, perturbation theory with a field and Allen–Feldman sums in our DFT code (100 atoms): 776 s on 16 vCPUs (AMD EPYC)."]}